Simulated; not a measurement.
{"formula": "VRe2O9", "space_group": "Cmc2_1", "property": "electric field gradients and quadrupole couplings", "method": {"name": "r²SCAN+U+rVV10 (U = 1 eV on V)", "program": "dft", "known_error": "In our tests on 74 crystals, none a known magnet or with a U, 83 quadrupole couplings lay typically 10% from the measured ones, but small ones can be far off, and in four salts with nearly degenerate d orbitals Fe's Mössbauer splittings were mostly 1.6 to 3 times too large."}, "notes": ["The gradients are for atoms at rest. Vzz is the tensor's principal value of largest size. A coupling is the size of eQVzz/h, for the isotope's tabulated quadrupole moment Q (Stone, IAEA, INDC(NDS)-0833, 2021). A site's number counts its element's sites in the structure's order. The gradients are calculated with harder PAW data than usual, which can change the gradients at elements other than Re by about a tenth.", "Spin–orbit coupling is left out, which can move the gradients at and beside Re. In our tests it moved some heavy elements' by next to nothing, and Bi's in Bi₂Se₃ by over half.", "The gradients are those of the magnetic state, whose order, uneven filling of the orbitals or slight distortion can give a site a gradient or an asymmetry that the structure's symmetry forbids. Where it makes a site's atoms differ, the largest is given. An NQR line leaves out the hyperfine field of that order, which would split it.", "The remaining notes are on the crystal's structure and ground state.", "r²SCAN+U+rVV10 can choose the wrong magnetic order, or give one to a crystal that really has none.", "A U can give moments to a compound with one d electron that really has none, as it does the metal SrVO₃, and VO₂, whose ions really pair."], "caution": "Some of these results are doubtful; see the notes after them.", "structure": {"cell": {"a": 5.675, "b": 14.418, "c": 8.733}, "sites": [["V", "4a", 0, 0.1153, 0], ["Re", "4a", 0, 0.2265, 0.4144], ["Re", "4a", 0, 0.4728, 0.0937], ["O", "4a", 0, 0.0623, 0.8434], ["O", "4a", 0, 0.1312, 0.5286], ["O", "4a", 0, 0.1901, 0.2268], ["O", "4a", 0, 0.3939, 0.2402], ["O", "4a", 0, 0.4158, 0.9227], ["O", "8b", 0.2491, 0.4563, 0.6063], ["O", "8b", 0.2446, 0.2119, 0.9583]], "relaxed_in": "r²SCAN+U+rVV10 (U = 1 eV on V)", "starting_structure": "a measured one from the Crystallography Open Database"}, "values": {"sites": {"V": {"Vzz_1e21_V_per_m2": 0.77, "asymmetry": 0.65, "isotope": "51V", "quadrupole_coupling_size_MHz": 0.974, "highest_NQR_line_MHz": 0.2}, "Re1": {"Vzz_1e21_V_per_m2": 13.5, "asymmetry": 0.21, "Vzz_axis": "towards a neighbouring O", "isotope": "187Re", "quadrupole_coupling_size_MHz": 632, "highest_NQR_line_MHz": 188}, "Re2": {"Vzz_1e21_V_per_m2": -6.14, "asymmetry": 0.85, "Vzz_axis": "at 84° to its shortest bond (to O)", "isotope": "187Re", "quadrupole_coupling_size_MHz": 288, "highest_NQR_line_MHz": 78.1}, "O1": {"Vzz_1e21_V_per_m2": -3.48, "asymmetry": 0.0, "isotope": "17O", "quadrupole_coupling_size_MHz": 2.15, "highest_NQR_line_MHz": 0.646}, "O2": {"Vzz_1e21_V_per_m2": 1.75, "asymmetry": 0.65, "isotope": "17O", "quadrupole_coupling_size_MHz": 1.09, "highest_NQR_line_MHz": 0.304}, "O3": {"Vzz_1e21_V_per_m2": 3.6, "asymmetry": 0.78, "isotope": "17O", "quadrupole_coupling_size_MHz": 2.23, "highest_NQR_line_MHz": 0.611}, "O4": {"Vzz_1e21_V_per_m2": 2.87, "asymmetry": 0.57, "isotope": "17O", "quadrupole_coupling_size_MHz": 1.78, "highest_NQR_line_MHz": 0.505}, "O5": {"Vzz_1e21_V_per_m2": -2.38, "asymmetry": 0.15, "isotope": "17O", "quadrupole_coupling_size_MHz": 1.47, "highest_NQR_line_MHz": 0.439}, "O6": {"Vzz_1e21_V_per_m2": 5.37, "asymmetry": 0.17, "isotope": "17O", "quadrupole_coupling_size_MHz": 3.33, "highest_NQR_line_MHz": 0.992}, "O7": {"Vzz_1e21_V_per_m2": 5.33, "asymmetry": 0.48, "isotope": "17O", "quadrupole_coupling_size_MHz": 3.3, "highest_NQR_line_MHz": 0.95}}}, "ground_state": {"method": "r²SCAN+U+rVV10", "program": "dft", "energy_above_hull_meV_per_atom": 0, "magnetic_order": "antiferromagnetic"}, "notes_on_the_results": {"notes": ["By Löwdin's projections, Re1's d orbitals hold 4.55 electrons, and dxy + dx²−y² − (dxz + dyz)/2 − dz² is −0.04, with z along the axis of Vzz; Re2's d orbitals hold 4.56 electrons, and dxy + dx²−y² − (dxz + dyz)/2 − dz² is −0.04, with z along the axis of Vzz. These counts move charge from anions to cations, so they compare only between sites with like neighbours, and to about 0.03 electron. A positive imbalance makes Vzz more positive, but uneven p orbitals, which aren't counted, often outweigh it.", "Where the asymmetry is near 1, Vzz's sign and axis say little.", "The remaining notes are on the crystal's structure and ground state.", "The electrons with a U may settle in several states, and this is the lowest that a search found in this cell."]}, "run_times": {"this_property": ["r²SCAN+U+rVV10 single point with electric field gradients (48 atoms, 72 k-points, spin-polarised, 800 eV cutoff): 25 min on 16 vCPUs (AMD EPYC).", "r²SCAN+U+rVV10 single point (48 atoms, 72 k-points, spin-polarised): 4.7 min on 16 vCPUs (AMD EPYC).", "Together these used 7.9 vCPU-hours."]}}